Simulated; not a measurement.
{"formula": "PuHIBr", "space_group": "R3m", "property": "refractive index and optical absorption", "method": {"name": "r²SCAN+rVV10 by independent particles, moved to HSE06's gap, without excitons, local fields, phonons or spin–orbit coupling", "program": "dft", "known_error": "We have no test on magnets, and in our tests on 54 other crystals with direct gaps over 1.2 eV, it missed the refractive index measured below the gap by 3% on average."}, "notes": ["Spin–orbit coupling, which is left out, splits a partly filled f shell, and may change the gap and this spectrum markedly.", "The onsets share the error of HSE06's gap. We have no test on such magnets, and in our tests on four magnetic dioxides of actinides HSE06 missed the measured gap by 0.3 eV on average.", "The remaining notes are on the crystal's structure and ground state.", "A partly filled 5f shell has several states in r²SCAN, and a calculation can end in one that is up to 0.1 eV per atom above the lowest, with another gap and another ranking of the magnetic orders.", "r²SCAN puts the filled 5f levels of plutonium too high and the empty ones too low, so the real gap may be much wider than r²SCAN's, as it was by 1.5 to 2 eV in our tests of three dioxides. Spin–orbit coupling, which is left out, splits the 5f bands of plutonium, and may change the band gap markedly.", "r²SCAN+rVV10 can choose the wrong magnetic order, or give one to a crystal that really has none."], "caution": "Some of these results are doubtful; see the notes after them.", "values": {"refractive_index_at_long_wavelengths": 2.11, "electronic_permittivity": 4.43, "refractive_index_at_589_nm": 2.17, "refractive_index_at_589_nm_by_polarisation": {"across c": 2.2, "along c": 2.11}, "birefringence_at_long_wavelengths": 0.085, "birefringence_at_589_nm": 0.133, "abbe_number": 18, "onset_of_direct_absorption_at_1_per_μm_eV": 3.07, "onset_above_band_gap_eV": 0.24, "onset_of_direct_absorption_at_10_per_μm_eV": 3.09, "direct_absorption_at_589_nm_per_μm": 0, "efficiency_of_an_ideal_solar_cell_0.5_μm_thick_by_direct_absorption_percent": 3.0}, "structure": {"cell": {"a": 4.004, "c": 22.112}, "sites": [["Pu", "3a", 0, 0, 0], ["H", "3a", 0, 0, 0.3315], ["I", "3a", 0, 0, 0.5681], ["Br", "3a", 0, 0, 0.7527]], "relaxed_in": "r²SCAN+rVV10", "starting_structure": "a calculated one from the Alexandria database"}, "ground_state": {"method": "r²SCAN+rVV10", "program": "dft", "energy_above_hull_meV_per_atom": 3, "magnetic_order": "antiferromagnetic"}, "notes_on_the_results": {"notes": ["Every transition is moved up by 2.41 eV, which makes the least direct gap 3.07 eV, as in HSE06. The band gap in HSE06 is 2.83 eV, and without phonons nothing is absorbed between the two.", "The transition across r²SCAN+rVV10's least direct gap is weak: its Kane energy 2|p|²/m is 0.02 eV, as a mean over polarisations (0.03 across c and 0.00 along c). No transition at that point up to 3.0 eV higher has a mean Kane energy of 1 eV. But absorption is strong just above that gap, so the transition across the least direct gap doesn't describe the edge.", "Some polarisation reaches 1 per μm at 3.07 eV, and at 3.29 eV all of them do, a spread of 0.22 eV. By axis, it is first reached at 3.07 eV across c and 3.29 eV along c.", "Up to 10 eV, the mean ε₂, smoothed by 0.1 eV, has peaks of 1.6 at 3.2 eV and 2.0 at 5.8 eV.", "Sunlight (AM1.5G) offers 2.9 mA/cm² above the band gap of 2.83 eV, of which a film 500 nm thick on a mirror, with no reflection at its front, absorbs 1.3 by direct transitions. With only the radiative loss of a perfect absorber with that gap, a film's efficiency would be 3.0%. That is as uncertain as the absorption near the edge.", "The shift exceeds the gap that it corrects, so the strength of the absorption near the edge is uncertain. Where that absorption is strong, the index is uncertain too, even at long wavelengths. In a magnet one shift for all transitions is crude, and those within an ion's own shell, which colour many such crystals, are missing. Its magnetic order, with its orbitals, has less symmetry than the given structure, and so adds to any difference between polarisations. Domains, or warmth, would average that part out. Local fields would lower the index and the absorption most for light polarised perpendicular to its layers. In our tests on four layered semiconductors, that index less the one within the layers was 0.2 to 0.6 too high, so a large birefringence may be half the real one, and a small one many times too small or of the wrong sign. With Pu, spin–orbit coupling could lower the edge by anything from almost nothing to about 1.2 eV, and no value from this spectrum is corrected for that. If p, d or f levels of Pu and I form a band edge, spin–orbit coupling mixes them, which can brighten a weak or forbidden transition, though not one that parity forbids, and can shrink the spread between polarisations. r²SCAN+rVV10 misplaces the f levels of Pu, so the transitions from or to them are unreliable.", "The order of its spins splits polarisations that the given structure makes alike, so the spread of the onsets is unsure, and the birefringence may owe something to that order.", "The remaining notes are on the crystal's structure and ground state.", "The ground state's moments on plutonium are the spins alone, without the orbital moments that spin–orbit coupling brings. The real moments on plutonium, and their order, may be quite different, or they may vanish.", "In its magnetic order, a distortion strains the crystal by up to 0.2% and shifts atoms by up to 0.01 Å, which is averaged out in the structure that is given."]}, "run_times": {"this_property": ["HSE06 single point with band energies, 2 runs (8 atoms, 45 k-points, bands at 9 k-points, spin-polarised): 4.1 to 14 min each on 16 vCPUs (AMD EPYC).", "PBEsol+U single point, 2 runs (8 atoms, 12 k-points, spin-polarised): 13 to 30 s each on 4 vCPUs (Intel Xeon).", "PBEsol+U search for the lowest filling of the orbitals (8 atoms, 12 k-points, spin-polarised, light settings): 4.9 min on 4 vCPUs (Intel Xeon).", "r²SCAN+rVV10 single point with independent-particle optics, 2 runs (8 atoms, 256 k-points, spin-polarised): 61 s (1 k-point for the optics, 37 empty bands) and 7.9 min (62 empty bands, k·p interpolation between the k-points) on 16 vCPUs.", "Together these used 7.6 vCPU-hours."]}}